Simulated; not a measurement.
{"material": "amorphous Sc₀.₈Zn₀.₂O₁.₄ on GaN", "family": "amorphous insulators on GaN and silicon carbide", "design": {"channel": "GaN", "host": "Sc", "guest": "Zn", "share": 0.2, "nitrogen": 0}, "what": "one periodic stack of amorphous Sc₀.₈Zn₀.₂O₁.₄ and GaN(0001), with two interfaces", "formula": "Ga120Sc40Zn10H18N120O79", "method": "Quenched from the melt with the learned potential PET-MAD, and partly relaxed in r²SCAN with the channel's inner planes held. The barriers use this stack's line-up, HSE06 edges for the channel, and dielectric-dependent PBE0 edges for the vibrating glass. The channel is two mirrored halves, whose backs are capped with hydrogen and face each other across a gap.", "check_against_measurements": {"summary": "Barriers for holes were compared with 18 photoemission values from three groups, mostly of simple oxides on GaN. A change of insulator within one group's values was 0.63 eV off, against 1.03 eV for predicting no change, but among the metal oxides alone it was hardly better than predicting no change. Barriers for electrons failed the same check (1.6 eV off, no better than no change), and oxynitrides, the interface's own dipole and the other properties are unchecked.", "properties": {"barrier for holes": {"bar": "missed, with an error in a change of 0.63 eV, where 0.5 was allowed and predicting no change gives 1.03", "least_change_taken_as_resolved": "0.65 eV"}}, "failed": {"barrier for electrons": "an error in a change of 1.63 eV, against a bar of 0.50 and 1.60 for predicting no change"}}, "known_limit": "Against 12 measured cases on GaN and SiC, ten of this method's conduction edges were within about 0.8 eV, as often high as low. MgO's was about 3 eV too low, and that of an oxide of Al and Ti 1.5 eV too high. So a change in the barrier for electrons between insulators was no better than predicting none.", "caveats": ["By our own rule, a cell is partly crystallised if its cations' strongest Bragg peak is over half a perfect crystal's. Glassy ones have 0.15 to 0.4 of it, and some lie between.", "The hybrid's gaps of these glasses can miss those of real films by about 2 eV either way. Silica's is 9.9 eV against a measured 8.9 (Afanas'ev and Stesmans, 2000), and MgO's barriers on GaN are 2.3 eV for holes and 0.1 for electrons, against a measured 1.2 and 2.8 (Supardan and colleagues, 2019)."], "quench_ps": 14.4, "partly_crystallised": false, "strongest_bragg_peak_of_the_cations": 0.484, "barriers_ev": {"electrons": 1.141, "holes": 1.16}, "r2scan_gap_at_one_k_point_ev": 2.374, "largest_force_left_ev_angstrom": 0.037, "structure_from_learned_potential": {"lattice_angstrom": [[9.567, 5.524, 0.0], [-9.567, 5.524, 0.0], [0.0, 0.0, 46.442]], "sites_fractional": [["Ga", 1.0, 0.4986, 0.6045], ["Ga", 0.167, 0.8308, 0.6039], ["Ga", 0.0013, 0.0009, 0.605], ["Ga", 0.1653, 0.3302, 0.605], ["Ga", 0.3323, 0.6634, 0.6037], ["Ga", 0.3333, 0.1647, 0.6033], ["Ga", 0.4996, 0.4974, 0.6029], ["Ga", 0.6681, 0.8308, 0.6048], ["Ga", 0.4987, 0.9962, 0.6032], ["Ga", 0.6665, 0.3326, 0.6027], ["Ga", 0.8354, 0.6679, 0.6051], ["Ga", 0.8342, 0.165, 0.604], ["N", 0.1663, 0.6636, 0.59], ["N", 0.3329, 0.9972, 0.5901], ["N", 0.1657, 0.1656, 0.5904], ["N", 0.3314, 0.4963, 0.5904], ["N", 0.5008, 0.8293, 0.5903], ["N", 0.5003, 0.3319, 0.5893], ["N", 0.6681, 0.6651, 0.5906], ["N", 0.8334, 0.998, 0.5908], ["N", 0.6672, 0.1649, 0.5901], ["N", 0.8347, 0.5012, 0.5906], ["N", 0.0004, 0.8341, 0.5908], ["N", 1.0, 0.3321, 0.5906], ["Ga", 0.1666, 0.6662, 0.5482], ["Ga", 0.3332, 0.9995, 0.5482], ["Ga", 0.1664, 0.1667, 0.5484], ["Ga", 0.3327, 0.4993, 0.5483], ["Ga", 0.5004, 0.8326, 0.5483], ["Ga", 0.5001, 0.3333, 0.5478], ["Ga", 0.6673, 0.6668, 0.5485], ["Ga", 0.8335, 0.9996, 0.5486], ["Ga", 0.6669, 0.1665, 0.5481], ["Ga", 0.8341, 0.5008, 0.5484], ["Ga", 0.0001, 0.8337, 0.5486], ["Ga", 0.0002, 0.3333, 0.5485], ["N", 0.0, 0.5, 0.5344], ["N", 0.1667, 0.8333, 0.5344], ["N", 0.0, 0.0, 0.5344], ["N", 0.1667, 0.3333, 0.5344], ["N", 0.3333, 0.6667, 0.5344], ["N", 0.3333, 0.1667, 0.5344], ["N", 0.5, 0.5, 0.5344], ["N", 0.6667, 0.8333, 0.5344], ["N", 0.5, 0.0, 0.5344], ["N", 0.6667, 0.3333, 0.5344], ["N", 0.8333, 0.6667, 0.5344], ["N", 0.8333, 0.1667, 0.5344], ["Ga", 0.0, 0.5, 0.4923], ["Ga", 0.1667, 0.8333, 0.4923], ["Ga", 0.0, 0.0, 0.4923], ["Ga", 0.1667, 0.3333, 0.4923], ["Ga", 0.3333, 0.6667, 0.4923], ["Ga", 0.3333, 0.1667, 0.4923], ["Ga", 0.5, 0.5, 0.4923], ["Ga", 0.6667, 0.8333, 0.4923], ["Ga", 0.5, 0.0, 0.4923], ["Ga", 0.6667, 0.3333, 0.4923], ["Ga", 0.8333, 0.6667, 0.4923], ["Ga", 0.8333, 0.1667, 0.4923], ["N", 0.1667, 0.6667, 0.4785], ["N", 0.3333, 1.0, 0.4785], ["N", 0.1667, 0.1667, 0.4785], ["N", 0.3333, 0.5, 0.4785], ["N", 0.5, 0.8333, 0.4785], ["N", 0.5, 0.3333, 0.4785], ["N", 0.6667, 0.6667, 0.4785], ["N", 0.8333, 1.0, 0.4785], ["N", 0.6667, 0.1667, 0.4785], ["N", 0.8333, 0.5, 0.4785], ["N", 0.0, 0.8333, 0.4785], ["N", 1.0, 0.3333, 0.4785], ["Ga", 0.1667, 0.6667, 0.4364], ["Ga", 0.3333, 1.0, 0.4364], ["Ga", 0.1667, 0.1667, 0.4364], ["Ga", 0.3333, 0.5, 0.4364], ["Ga", 0.5, 0.8333, 0.4364], ["Ga", 0.5, 0.3333, 0.4364], ["Ga", 0.6667, 0.6667, 0.4364], ["Ga", 0.8333, 1.0, 0.4364], ["Ga", 0.6667, 0.1667, 0.4364], ["Ga", 0.8333, 0.5, 0.4364], ["Ga", 0.0, 0.8333, 0.4364], ["Ga", 1.0, 0.3333, 0.4364], ["N", 0.0, 0.5, 0.4226], ["N", 0.1667, 0.8333, 0.4226], ["N", 0.0, 0.0, 0.4226], ["N", 0.1667, 0.3333, 0.4226], ["N", 0.3333, 0.6667, 0.4226], ["N", 0.3333, 0.1667, 0.4226], ["N", 0.5, 0.5, 0.4226], ["N", 0.6667, 0.8333, 0.4226], ["N", 0.5, 0.0, 0.4226], ["N", 0.6667, 0.3333, 0.4226], ["N", 0.8333, 0.6667, 0.4226], ["N", 0.8333, 0.1667, 0.4226], ["Ga", 0.0, 0.5, 0.3805], ["Ga", 0.1667, 0.8333, 0.3805], ["Ga", 0.0, 0.0, 0.3805], ["Ga", 0.1667, 0.3333, 0.3805], ["Ga", 0.3333, 0.6667, 0.3805], ["Ga", 0.3333, 0.1667, 0.3805], ["Ga", 0.5, 0.5, 0.3805], ["Ga", 0.6667, 0.8333, 0.3805], ["Ga", 0.5, 0.0, 0.3805], ["Ga", 0.6667, 0.3333, 0.3805], ["Ga", 0.8333, 0.6667, 0.3805], ["Ga", 0.8333, 0.1667, 0.3805], ["N", 0.1667, 0.6667, 0.3667], ["N", 0.3333, 1.0, 0.3667], ["N", 0.1667, 0.1667, 0.3667], ["N", 0.3333, 0.5, 0.3667], ["N", 0.5, 0.8333, 0.3667], ["N", 0.5, 0.3333, 0.3667], ["N", 0.6667, 0.6667, 0.3667], ["N", 0.8333, 1.0, 0.3667], ["N", 0.6667, 0.1667, 0.3667], ["N", 0.8333, 0.5, 0.3667], ["N", 0.0, 0.8333, 0.3667], ["N", 1.0, 0.3333, 0.3667], ["H", 0.3333, 1.0, 0.3447], ["H", 0.1667, 0.1667, 0.3447], ["H", 0.3333, 0.5, 0.3447], ["H", 0.5, 0.8333, 0.3447], ["H", 0.6667, 0.6667, 0.3447], ["H", 0.6667, 0.1667, 0.3447], ["H", 0.8333, 0.5, 0.3447], ["H", 0.0, 0.8333, 0.3447], ["H", 1.0, 0.3333, 0.3447], ["Ga", 0.0025, 0.5034, 0.9987], ["Ga", 0.1681, 0.8361, 0.9989], ["Ga", 0.0019, 0.0025, 0.9998], ["Ga", 0.1655, 0.3328, 0.0016], ["Ga", 0.3332, 0.6693, 0.0021], ["Ga", 0.3356, 0.1703, 0.9991], ["Ga", 0.5046, 0.5029, 0.0001], ["Ga", 0.6706, 0.8349, 0.0011], ["Ga", 0.5022, 0.0061, 0.0004], ["Ga", 0.6689, 0.3361, 0.9984], ["Ga", 0.8358, 0.6697, 0.9983], ["Ga", 0.8331, 0.1687, 0.9991], ["N", 0.1667, 0.6698, 0.014], ["N", 0.3336, 0.0022, 0.0135], ["N", 0.1693, 0.1678, 0.014], ["N", 0.3359, 0.5018, 0.0137], ["N", 0.5022, 0.8375, 0.0137], ["N", 0.5032, 0.3359, 0.0133], ["N", 0.67, 0.6677, 0.014], ["N", 0.8353, 0.0035, 0.0138], ["N", 0.6686, 0.1712, 0.0135], ["N", 0.8343, 0.5023, 0.0126], ["N", 0.0011, 0.8345, 0.0131], ["N", 0.9992, 0.3361, 0.0136], ["Ga", 0.1659, 0.667, 0.0559], ["Ga", 0.333, 0.0002, 0.0556], ["Ga", 0.1673, 0.1665, 0.0559], ["Ga", 0.334, 0.5, 0.056], ["Ga", 0.5006, 0.8342, 0.056], ["Ga", 0.5007, 0.3334, 0.0555], ["Ga", 0.6676, 0.6665, 0.0559], ["Ga", 0.8339, 0.0008, 0.0558], ["Ga", 0.6671, 0.1677, 0.0556], ["Ga", 0.8333, 0.5003, 0.0551], ["Ga", 0.0001, 0.8332, 0.0554], ["Ga", 0.9992, 0.3338, 0.0556], ["N", 0.0, 0.5, 0.0697], ["N", 0.1667, 0.8333, 0.0697], ["N", 0.0, 0.0, 0.0697], ["N", 0.1667, 0.3333, 0.0697], ["N", 0.3333, 0.6667, 0.0697], ["N", 0.3333, 0.1667, 0.0697], ["N", 0.5, 0.5, 0.0697], ["N", 0.6667, 0.8333, 0.0697], ["N", 0.5, 0.0, 0.0697], ["N", 0.6667, 0.3333, 0.0697], ["N", 0.8333, 0.6667, 0.0697], ["N", 0.8333, 0.1667, 0.0697], ["Ga", 0.0, 0.5, 0.1118], ["Ga", 0.1667, 0.8333, 0.1118], ["Ga", 0.0, 0.0, 0.1118], ["Ga", 0.1667, 0.3333, 0.1118], ["Ga", 0.3333, 0.6667, 0.1118], ["Ga", 0.3333, 0.1667, 0.1118], ["Ga", 0.5, 0.5, 0.1118], ["Ga", 0.6667, 0.8333, 0.1118], ["Ga", 0.5, 0.0, 0.1118], ["Ga", 0.6667, 0.3333, 0.1118], ["Ga", 0.8333, 0.6667, 0.1118], ["Ga", 0.8333, 0.1667, 0.1118], ["N", 0.1667, 0.6667, 0.1256], ["N", 0.3333, 1.0, 0.1256], ["N", 0.1667, 0.1667, 0.1256], ["N", 0.3333, 0.5, 0.1256], ["N", 0.5, 0.8333, 0.1256], ["N", 0.5, 0.3333, 0.1256], ["N", 0.6667, 0.6667, 0.1256], ["N", 0.8333, 1.0, 0.1256], ["N", 0.6667, 0.1667, 0.1256], ["N", 0.8333, 0.5, 0.1256], ["N", 0.0, 0.8333, 0.1256], ["N", 1.0, 0.3333, 0.1256], ["Ga", 0.1667, 0.6667, 0.1678], ["Ga", 0.3333, 1.0, 0.1678], ["Ga", 0.1667, 0.1667, 0.1678], ["Ga", 0.3333, 0.5, 0.1678], ["Ga", 0.5, 0.8333, 0.1678], ["Ga", 0.5, 0.3333, 0.1678], ["Ga", 0.6667, 0.6667, 0.1678], ["Ga", 0.8333, 1.0, 0.1678], ["Ga", 0.6667, 0.1667, 0.1678], ["Ga", 0.8333, 0.5, 0.1678], ["Ga", 0.0, 0.8333, 0.1678], ["Ga", 1.0, 0.3333, 0.1678], ["N", 0.0, 0.5, 0.1816], ["N", 0.1667, 0.8333, 0.1816], ["N", 0.0, 0.0, 0.1816], ["N", 0.1667, 0.3333, 0.1816], ["N", 0.3333, 0.6667, 0.1816], ["N", 0.3333, 0.1667, 0.1816], ["N", 0.5, 0.5, 0.1816], ["N", 0.6667, 0.8333, 0.1816], ["N", 0.5, 0.0, 0.1816], ["N", 0.6667, 0.3333, 0.1816], ["N", 0.8333, 0.6667, 0.1816], ["N", 0.8333, 0.1667, 0.1816], ["Ga", 0.0, 0.5, 0.2237], ["Ga", 0.1667, 0.8333, 0.2237], ["Ga", 0.0, 0.0, 0.2237], ["Ga", 0.1667, 0.3333, 0.2237], ["Ga", 0.3333, 0.6667, 0.2237], ["Ga", 0.3333, 0.1667, 0.2237], ["Ga", 0.5, 0.5, 0.2237], ["Ga", 0.6667, 0.8333, 0.2237], ["Ga", 0.5, 0.0, 0.2237], ["Ga", 0.6667, 0.3333, 0.2237], ["Ga", 0.8333, 0.6667, 0.2237], ["Ga", 0.8333, 0.1667, 0.2237], ["N", 0.1667, 0.6667, 0.2375], ["N", 0.3333, 1.0, 0.2375], ["N", 0.1667, 0.1667, 0.2375], ["N", 0.3333, 0.5, 0.2375], ["N", 0.5, 0.8333, 0.2375], ["N", 0.5, 0.3333, 0.2375], ["N", 0.6667, 0.6667, 0.2375], ["N", 0.8333, 1.0, 0.2375], ["N", 0.6667, 0.1667, 0.2375], ["N", 0.8333, 0.5, 0.2375], ["N", 0.0, 0.8333, 0.2375], ["N", 1.0, 0.3333, 0.2375], ["H", 0.3333, 1.0, 0.2594], ["H", 0.1667, 0.1667, 0.2594], ["H", 0.3333, 0.5, 0.2594], ["H", 0.5, 0.8333, 0.2594], ["H", 0.6667, 0.6667, 0.2594], ["H", 0.6667, 0.1667, 0.2594], ["H", 0.8333, 0.5, 0.2594], ["H", 0.0, 0.8333, 0.2594], ["H", 1.0, 0.3333, 0.2594], ["Sc", 0.5035, 0.3372, 0.9338], ["Sc", 0.3177, 0.8099, 0.8267], ["O", 0.3634, 0.9239, 0.7895], ["O", 0.1766, 0.5015, 0.6917], ["O", 0.8877, 0.6581, 0.8544], ["O", 0.8241, 0.5336, 0.7873], ["O", 0.8266, 0.1637, 0.8612], ["O", 0.0496, 0.2892, 0.7805], ["O", 0.33, 0.6693, 0.9616], ["O", 0.6099, 0.1857, 0.797], ["Sc", 0.6943, 0.5211, 0.868], ["Sc", 0.6846, 0.1918, 0.8381], ["O", 0.1934, 0.5178, 0.9101], ["Sc", 0.9839, 0.3323, 0.8805], ["Zn", 0.372, 0.0652, 0.8698], ["O", 0.3344, 0.8078, 0.6945], ["Sc", 0.9313, 0.1824, 0.7452], ["O", 0.1632, 0.3323, 0.962], ["O", 0.9952, 0.7999, 0.756], ["O", 0.845, 0.3489, 0.9084], ["O", 0.3485, 0.3358, 0.6902], ["Sc", 0.3458, 0.535, 0.8829], ["O", 0.1799, 0.0113, 0.9085], ["O", 0.8395, 0.8436, 0.9099], ["O", 0.9643, 0.1758, 0.6977], ["O", 0.3398, 0.1767, 0.6422], ["O", 0.9938, 0.623, 0.6951], ["Sc", 0.2326, 0.3063, 0.769], ["O", 0.237, 0.8711, 0.8572], ["O", 0.6565, 0.8145, 0.9618], ["O", 0.0113, 0.5341, 0.9594], ["Sc", 0.4942, 0.3209, 0.6667], ["O", 0.9962, 0.4947, 0.6448], ["O", 0.3687, 0.2568, 0.7933], ["Zn", 0.1094, 0.4062, 0.8143], ["O", 0.1695, 0.6425, 0.7459], ["O", 0.84, 0.6742, 0.6459], ["Sc", 0.6909, 0.1813, 0.9322], ["O", 0.8561, 0.8787, 0.7038], ["O", 0.3286, 0.2017, 0.8575], ["O", 0.5127, 0.5281, 0.8602], ["O", 0.5699, 0.3396, 0.7504], ["Sc", 0.5004, 0.8775, 0.8811], ["O", 0.5193, 0.7895, 0.8025], ["O", 0.5757, 0.5494, 0.806], ["O", 0.0044, 0.0062, 0.6456], ["O", 0.6741, 0.8252, 0.6452], ["Sc", 0.5621, 0.9484, 0.772], ["O", 0.8316, 0.1712, 0.9593], ["O", 0.6788, 0.5102, 0.911], ["Sc", 0.37, 0.3665, 0.8316], ["O", 0.6692, 0.8624, 0.862], ["O", 0.6794, 0.3428, 0.9572], ["O", 0.6539, 0.9929, 0.9115], ["Sc", 0.32, 0.4893, 0.9429], ["O", 0.0975, 0.1399, 0.7448], ["Zn", 0.6597, 0.6515, 0.6646], ["Zn", 0.0206, 0.8474, 0.6627], ["O", 0.2074, 0.359, 0.8601], ["Sc", 0.4188, 0.1181, 0.7725], ["Sc", 0.3213, 0.6377, 0.723], ["Sc", 0.6712, 0.2609, 0.7271], ["O", 0.9943, 0.433, 0.8409], ["O", 0.4965, 0.4943, 0.6429], ["Sc", 0.5013, 0.8266, 0.6664], ["O", 0.3499, 0.3696, 0.9118], ["O", 0.3576, 0.4812, 0.7443], ["O", 0.5252, 0.0671, 0.7416], ["Sc", 0.3534, 0.9943, 0.7072], ["Zn", 0.9943, 0.5106, 0.7283], ["O", 0.8381, 0.6783, 0.9576], ["Sc", 0.4816, 0.6167, 0.7765], ["Zn", 0.0639, 0.7711, 0.8749], ["O", 0.8389, 0.1648, 0.6445], ["O", 0.3578, 0.8457, 0.9145], ["O", 0.4992, 0.1703, 0.9108], ["Zn", 0.1889, 0.1566, 0.6676], ["O", 0.166, 0.987, 0.6912], ["O", 0.1753, 0.8477, 0.9585], ["Sc", 0.9971, 0.3296, 0.6714], ["Sc", 0.6716, 0.8333, 0.7241], ["O", 0.6612, 0.9773, 0.6905], ["O", 0.0089, 0.1711, 0.9019], ["Sc", 0.1607, 0.6664, 0.6684], ["Sc", 0.8529, 0.5111, 0.9335], ["Sc", 0.8279, 0.5019, 0.6701], ["O", 0.1524, 0.8077, 0.643], ["O", 0.1596, 0.3288, 0.6455], ["Sc", 0.8137, 0.9971, 0.8893], ["O", 0.751, 0.998, 0.7535], ["O", 0.5116, 0.0135, 0.9601], ["Sc", 0.0088, 0.8674, 0.9338], ["O", 0.5125, 0.0216, 0.8527], ["O", 0.8664, 0.3283, 0.7421], ["Sc", 0.0544, 0.9603, 0.7279], ["O", 0.4844, 0.7765, 0.7471], ["O", 0.4946, 0.6788, 0.914], ["O", 0.3032, 0.4675, 0.8032], ["O", 0.3641, 0.1794, 0.9598], ["Sc", 0.9371, 0.563, 0.8233], ["O", 0.0066, 0.0094, 0.9604], ["O", 0.5138, 0.9888, 0.6425], ["O", 0.6896, 0.3813, 0.8394], ["Sc", 0.6769, 0.6867, 0.933], ["Sc", 0.5636, 0.7079, 0.8363], ["Sc", 0.1744, 0.6723, 0.9333], ["Sc", 0.847, 0.0051, 0.6724], ["Sc", 0.3316, 0.484, 0.6681], ["O", 0.3874, 0.7012, 0.8552], ["Sc", 0.2081, 0.2021, 0.8898], ["O", 0.5194, 0.1738, 0.6914], ["O", 0.2552, 0.9874, 0.7445], ["Zn", 0.5239, 0.4672, 0.7246], ["Sc", 0.166, 0.7918, 0.7684], ["Zn", 0.8099, 0.6648, 0.7624], ["Zn", 0.999, 0.1716, 0.9451], ["Sc", 0.6275, 0.3946, 0.7945], ["O", 0.8081, 0.3224, 0.6882], ["O", 0.6555, 0.4942, 0.691], ["O", 0.6651, 0.3295, 0.6426], ["O", 0.3308, 0.659, 0.6439], ["Sc", 0.6625, 0.1561, 0.6644], ["O", 0.017, 0.6874, 0.9123], ["O", 0.1295, 0.6941, 0.8078], ["O", 0.4951, 0.6661, 0.6929], ["Sc", 0.3406, 0.0147, 0.935], ["O", 0.5055, 0.5022, 0.9595], ["O", 0.6492, 0.6579, 0.7473], ["Sc", 0.5083, 0.8389, 0.9427]]}, "structure_after_r2scan": {"lattice_angstrom": [[9.567, 5.524, 0.0], [-9.567, 5.524, 0.0], [0.0, 0.0, 46.442]], "sites_fractional": [["Ga", 0.9988, 0.4971, 0.6046], ["Ga", 0.1663, 0.8296, 0.604], ["Ga", 0.0002, 0.9998, 0.6051], ["Ga", 0.1643, 0.3287, 0.605], ["Ga", 0.3314, 0.6622, 0.6037], ["Ga", 0.3319, 0.1634, 0.6034], ["Ga", 0.4989, 0.4962, 0.6031], ["Ga", 0.6671, 0.8294, 0.605], ["Ga", 0.498, 0.9951, 0.6032], ["Ga", 0.6654, 0.3311, 0.6029], ["Ga", 0.8345, 0.6667, 0.6054], ["Ga", 0.8332, 0.1636, 0.6042], ["N", 0.1654, 0.6625, 0.5902], ["N", 0.3322, 0.9963, 0.5902], ["N", 0.1647, 0.1643, 0.5904], ["N", 0.3308, 0.4951, 0.5905], ["N", 0.5002, 0.8282, 0.5904], ["N", 0.4993, 0.3306, 0.5895], ["N", 0.6674, 0.664, 0.5908], ["N", 0.8325, 0.9968, 0.5909], ["N", 0.6668, 0.1639, 0.5903], ["N", 0.8336, 0.5, 0.5908], ["N", 0.9997, 0.833, 0.591], ["N", 0.9992, 0.3308, 0.5908], ["Ga", 0.1665, 0.6661, 0.5483], ["Ga", 0.3331, 0.9995, 0.5483], ["Ga", 0.1661, 0.1665, 0.5485], ["Ga", 0.3326, 0.4991, 0.5484], ["Ga", 0.5003, 0.8325, 0.5484], ["Ga", 0.4999, 0.333, 0.5479], ["Ga", 0.6672, 0.6667, 0.5486], ["Ga", 0.8333, 0.9995, 0.5487], ["Ga", 0.6669, 0.1663, 0.5483], ["Ga", 0.8338, 0.5007, 0.5486], ["Ga", 0.9998, 0.8335, 0.5487], ["Ga", 0.0002, 0.3333, 0.5486], ["N", 0.0, 0.5, 0.5344], ["N", 0.1667, 0.8333, 0.5344], ["N", 0.0, 0.0, 0.5344], ["N", 0.1667, 0.3333, 0.5344], ["N", 0.3333, 0.6667, 0.5344], ["N", 0.3333, 0.1667, 0.5344], ["N", 0.5, 0.5, 0.5344], ["N", 0.6667, 0.8333, 0.5344], ["N", 0.5, 0.0, 0.5344], ["N", 0.6667, 0.3333, 0.5344], ["N", 0.8333, 0.6667, 0.5344], ["N", 0.8333, 0.1667, 0.5344], ["Ga", 0.0, 0.5, 0.4923], ["Ga", 0.1667, 0.8333, 0.4923], ["Ga", 0.0, 0.0, 0.4923], ["Ga", 0.1667, 0.3333, 0.4923], ["Ga", 0.3333, 0.6667, 0.4923], ["Ga", 0.3333, 0.1667, 0.4923], ["Ga", 0.5, 0.5, 0.4923], ["Ga", 0.6667, 0.8333, 0.4923], ["Ga", 0.5, 0.0, 0.4923], ["Ga", 0.6667, 0.3333, 0.4923], ["Ga", 0.8333, 0.6667, 0.4923], ["Ga", 0.8333, 0.1667, 0.4923], ["N", 0.1667, 0.6667, 0.4785], ["N", 0.3333, 1.0, 0.4785], ["N", 0.1667, 0.1667, 0.4785], ["N", 0.3333, 0.5, 0.4785], ["N", 0.5, 0.8333, 0.4785], ["N", 0.5, 0.3333, 0.4785], ["N", 0.6667, 0.6667, 0.4785], ["N", 0.8333, 1.0, 0.4785], ["N", 0.6667, 0.1667, 0.4785], ["N", 0.8333, 0.5, 0.4785], ["N", 0.0, 0.8333, 0.4785], ["N", 1.0, 0.3333, 0.4785], ["Ga", 0.1667, 0.6667, 0.4364], ["Ga", 0.3333, 1.0, 0.4364], ["Ga", 0.1667, 0.1667, 0.4364], ["Ga", 0.3333, 0.5, 0.4364], ["Ga", 0.5, 0.8333, 0.4364], ["Ga", 0.5, 0.3333, 0.4364], ["Ga", 0.6667, 0.6667, 0.4364], ["Ga", 0.8333, 1.0, 0.4364], ["Ga", 0.6667, 0.1667, 0.4364], ["Ga", 0.8333, 0.5, 0.4364], ["Ga", 0.0, 0.8333, 0.4364], ["Ga", 1.0, 0.3333, 0.4364], ["N", 0.0, 0.5, 0.4226], ["N", 0.1667, 0.8333, 0.4226], ["N", 0.0, 0.0, 0.4226], ["N", 0.1667, 0.3333, 0.4226], ["N", 0.3333, 0.6667, 0.4226], ["N", 0.3333, 0.1667, 0.4226], ["N", 0.5, 0.5, 0.4226], ["N", 0.6667, 0.8333, 0.4226], ["N", 0.5, 0.0, 0.4226], ["N", 0.6667, 0.3333, 0.4226], ["N", 0.8333, 0.6667, 0.4226], ["N", 0.8333, 0.1667, 0.4226], ["Ga", 0.0, 0.5, 0.3805], ["Ga", 0.1667, 0.8333, 0.3805], ["Ga", 0.0, 0.0, 0.3805], ["Ga", 0.1667, 0.3333, 0.3805], ["Ga", 0.3333, 0.6667, 0.3805], ["Ga", 0.3333, 0.1667, 0.3805], ["Ga", 0.5, 0.5, 0.3805], ["Ga", 0.6667, 0.8333, 0.3805], ["Ga", 0.5, 0.0, 0.3805], ["Ga", 0.6667, 0.3333, 0.3805], ["Ga", 0.8333, 0.6667, 0.3805], ["Ga", 0.8333, 0.1667, 0.3805], ["N", 0.1667, 0.6667, 0.3667], ["N", 0.3333, 1.0, 0.3667], ["N", 0.1667, 0.1667, 0.3667], ["N", 0.3333, 0.5, 0.3667], ["N", 0.5, 0.8333, 0.3667], ["N", 0.5, 0.3333, 0.3667], ["N", 0.6667, 0.6667, 0.3667], ["N", 0.8333, 1.0, 0.3667], ["N", 0.6667, 0.1667, 0.3667], ["N", 0.8333, 0.5, 0.3667], ["N", 0.0, 0.8333, 0.3667], ["N", 1.0, 0.3333, 0.3667], ["H", 0.3333, 1.0, 0.3447], ["H", 0.1667, 0.1667, 0.3447], ["H", 0.3333, 0.5, 0.3447], ["H", 0.5, 0.8333, 0.3447], ["H", 0.6667, 0.6667, 0.3447], ["H", 0.6667, 0.1667, 0.3447], ["H", 0.8333, 0.5, 0.3447], ["H", 0.0, 0.8333, 0.3447], ["H", 1.0, 0.3333, 0.3447], ["Ga", 0.0013, 0.5041, 0.999], ["Ga", 0.1672, 0.8369, 0.9989], ["Ga", 0.0013, 0.0031, 0.9997], ["Ga", 0.1637, 0.3325, 0.0016], ["Ga", 0.332, 0.6697, 0.0022], ["Ga", 0.3346, 0.1704, 0.9996], ["Ga", 0.5033, 0.5034, 0.0002], ["Ga", 0.6697, 0.8351, 0.001], ["Ga", 0.5013, 0.0061, 0.0007], ["Ga", 0.6685, 0.337, 0.999], ["Ga", 0.8347, 0.6704, 0.9984], ["Ga", 0.8317, 0.1691, 0.9992], ["N", 0.166, 0.6707, 0.014], ["N", 0.333, 0.0024, 0.0136], ["N", 0.1682, 0.168, 0.0141], ["N", 0.3344, 0.502, 0.0137], ["N", 0.5016, 0.8375, 0.0138], ["N", 0.5025, 0.3366, 0.0135], ["N", 0.6692, 0.6682, 0.014], ["N", 0.8347, 0.0037, 0.0137], ["N", 0.6676, 0.1715, 0.0137], ["N", 0.8339, 0.5036, 0.0129], ["N", 0.0004, 0.8353, 0.0131], ["N", 0.9981, 0.3365, 0.0137], ["Ga", 0.1658, 0.6673, 0.0559], ["Ga", 0.3329, 0.0001, 0.0556], ["Ga", 0.167, 0.1664, 0.0559], ["Ga", 0.3337, 0.5, 0.056], ["Ga", 0.5006, 0.8344, 0.056], ["Ga", 0.5006, 0.3336, 0.0556], ["Ga", 0.6675, 0.6666, 0.0558], ["Ga", 0.8339, 0.001, 0.0557], ["Ga", 0.6672, 0.1678, 0.0557], ["Ga", 0.8333, 0.5006, 0.0552], ["Ga", 0.9999, 0.8333, 0.0553], ["Ga", 0.9992, 0.3339, 0.0557], ["N", 0.0, 0.5, 0.0697], ["N", 0.1667, 0.8333, 0.0697], ["N", 0.0, 0.0, 0.0697], ["N", 0.1667, 0.3333, 0.0697], ["N", 0.3333, 0.6667, 0.0697], ["N", 0.3333, 0.1667, 0.0697], ["N", 0.5, 0.5, 0.0697], ["N", 0.6667, 0.8333, 0.0697], ["N", 0.5, 0.0, 0.0697], ["N", 0.6667, 0.3333, 0.0697], ["N", 0.8333, 0.6667, 0.0697], ["N", 0.8333, 0.1667, 0.0697], ["Ga", 0.0, 0.5, 0.1118], ["Ga", 0.1667, 0.8333, 0.1118], ["Ga", 0.0, 0.0, 0.1118], ["Ga", 0.1667, 0.3333, 0.1118], ["Ga", 0.3333, 0.6667, 0.1118], ["Ga", 0.3333, 0.1667, 0.1118], ["Ga", 0.5, 0.5, 0.1118], ["Ga", 0.6667, 0.8333, 0.1118], ["Ga", 0.5, 0.0, 0.1118], ["Ga", 0.6667, 0.3333, 0.1118], ["Ga", 0.8333, 0.6667, 0.1118], ["Ga", 0.8333, 0.1667, 0.1118], ["N", 0.1667, 0.6667, 0.1256], ["N", 0.3333, 1.0, 0.1256], ["N", 0.1667, 0.1667, 0.1256], ["N", 0.3333, 0.5, 0.1256], ["N", 0.5, 0.8333, 0.1256], ["N", 0.5, 0.3333, 0.1256], ["N", 0.6667, 0.6667, 0.1256], ["N", 0.8333, 1.0, 0.1256], ["N", 0.6667, 0.1667, 0.1256], ["N", 0.8333, 0.5, 0.1256], ["N", 0.0, 0.8333, 0.1256], ["N", 1.0, 0.3333, 0.1256], ["Ga", 0.1667, 0.6667, 0.1678], ["Ga", 0.3333, 1.0, 0.1678], ["Ga", 0.1667, 0.1667, 0.1678], ["Ga", 0.3333, 0.5, 0.1678], ["Ga", 0.5, 0.8333, 0.1678], ["Ga", 0.5, 0.3333, 0.1678], ["Ga", 0.6667, 0.6667, 0.1678], ["Ga", 0.8333, 1.0, 0.1678], ["Ga", 0.6667, 0.1667, 0.1678], ["Ga", 0.8333, 0.5, 0.1678], ["Ga", 0.0, 0.8333, 0.1678], ["Ga", 1.0, 0.3333, 0.1678], ["N", 0.0, 0.5, 0.1816], ["N", 0.1667, 0.8333, 0.1816], ["N", 0.0, 0.0, 0.1816], ["N", 0.1667, 0.3333, 0.1816], ["N", 0.3333, 0.6667, 0.1816], ["N", 0.3333, 0.1667, 0.1816], ["N", 0.5, 0.5, 0.1816], ["N", 0.6667, 0.8333, 0.1816], ["N", 0.5, 0.0, 0.1816], ["N", 0.6667, 0.3333, 0.1816], ["N", 0.8333, 0.6667, 0.1816], ["N", 0.8333, 0.1667, 0.1816], ["Ga", 0.0, 0.5, 0.2237], ["Ga", 0.1667, 0.8333, 0.2237], ["Ga", 0.0, 0.0, 0.2237], ["Ga", 0.1667, 0.3333, 0.2237], ["Ga", 0.3333, 0.6667, 0.2237], ["Ga", 0.3333, 0.1667, 0.2237], ["Ga", 0.5, 0.5, 0.2237], ["Ga", 0.6667, 0.8333, 0.2237], ["Ga", 0.5, 0.0, 0.2237], ["Ga", 0.6667, 0.3333, 0.2237], ["Ga", 0.8333, 0.6667, 0.2237], ["Ga", 0.8333, 0.1667, 0.2237], ["N", 0.1667, 0.6667, 0.2375], ["N", 0.3333, 1.0, 0.2375], ["N", 0.1667, 0.1667, 0.2375], ["N", 0.3333, 0.5, 0.2375], ["N", 0.5, 0.8333, 0.2375], ["N", 0.5, 0.3333, 0.2375], ["N", 0.6667, 0.6667, 0.2375], ["N", 0.8333, 1.0, 0.2375], ["N", 0.6667, 0.1667, 0.2375], ["N", 0.8333, 0.5, 0.2375], ["N", 0.0, 0.8333, 0.2375], ["N", 1.0, 0.3333, 0.2375], ["H", 0.3333, 1.0, 0.2594], ["H", 0.1667, 0.1667, 0.2594], ["H", 0.3333, 0.5, 0.2594], ["H", 0.5, 0.8333, 0.2594], ["H", 0.6667, 0.6667, 0.2594], ["H", 0.6667, 0.1667, 0.2594], ["H", 0.8333, 0.5, 0.2594], ["H", 0.0, 0.8333, 0.2594], ["H", 1.0, 0.3333, 0.2594], ["Sc", 0.4986, 0.3356, 0.9347], ["Sc", 0.3018, 0.7972, 0.8269], ["O", 0.3478, 0.9101, 0.7897], ["O", 0.1734, 0.4969, 0.691], ["O", 0.86, 0.6339, 0.8535], ["O", 0.8068, 0.5187, 0.7873], ["O", 0.8005, 0.1539, 0.8618], ["O", 0.0416, 0.2865, 0.7795], ["O", 0.3257, 0.6691, 0.9619], ["O", 0.5909, 0.163, 0.797], ["Sc", 0.6703, 0.498, 0.8684], ["Sc", 0.649, 0.1695, 0.8387], ["O", 0.1908, 0.5189, 0.9112], ["Sc", 0.9633, 0.3206, 0.8794], ["Zn", 0.3176, 0.03, 0.8685], ["O", 0.3296, 0.8022, 0.6945], ["Sc", 0.9218, 0.1743, 0.7449], ["O", 0.1574, 0.33, 0.9621], ["O", 0.9835, 0.7886, 0.7565], ["O", 0.8369, 0.3474, 0.9085], ["O", 0.3471, 0.3339, 0.6907], ["Sc", 0.3354, 0.5292, 0.8831], ["O", 0.1816, 0.0108, 0.9076], ["O", 0.8354, 0.8414, 0.91], ["O", 0.9593, 0.1717, 0.6978], ["O", 0.3351, 0.1736, 0.6423], ["O", 0.9902, 0.6164, 0.6953], ["Sc", 0.2226, 0.2984, 0.7688], ["O", 0.1957, 0.8433, 0.8548], ["O", 0.6517, 0.812, 0.9618], ["O", 0.0068, 0.5339, 0.9599], ["Sc", 0.4908, 0.3158, 0.6667], ["O", 0.9924, 0.4908, 0.6448], ["O", 0.3576, 0.2471, 0.7935], ["Zn", 0.099, 0.4051, 0.813], ["O", 0.1594, 0.6304, 0.7453], ["O", 0.8376, 0.6716, 0.6461], ["Sc", 0.6832, 0.179, 0.9324], ["O", 0.8488, 0.874, 0.7042], ["O", 0.3122, 0.1914, 0.8577], ["O", 0.499, 0.5182, 0.8601], ["O", 0.5561, 0.3281, 0.7505], ["Sc", 0.4897, 0.8683, 0.8816], ["O", 0.5126, 0.7833, 0.8025], ["O", 0.5633, 0.5395, 0.8058], ["O", 0.0005, 0.0032, 0.6457], ["O", 0.6708, 0.8222, 0.6455], ["Sc", 0.5531, 0.9424, 0.7724], ["O", 0.8259, 0.1697, 0.9596], ["O", 0.6709, 0.5069, 0.9116], ["Sc", 0.3556, 0.3565, 0.8318], ["O", 0.6582, 0.8549, 0.8621], ["O", 0.6766, 0.3437, 0.9582], ["O", 0.6454, 0.9883, 0.9118], ["Sc", 0.3144, 0.488, 0.9431], ["O", 0.0863, 0.1285, 0.7458], ["Zn", 0.6574, 0.6484, 0.6652], ["Zn", 0.019, 0.8454, 0.6623], ["O", 0.1971, 0.3523, 0.8608], ["Sc", 0.4027, 0.1041, 0.7726], ["Sc", 0.3137, 0.6304, 0.7228], ["Sc", 0.6586, 0.2516, 0.7272], ["O", 0.9833, 0.4251, 0.8407], ["O", 0.4949, 0.4911, 0.6431], ["Sc", 0.4966, 0.8233, 0.6664], ["O", 0.3434, 0.3675, 0.9121], ["O", 0.348, 0.4737, 0.7444], ["O", 0.5118, 0.0576, 0.7415], ["Sc", 0.3465, 0.9875, 0.7072], ["Zn", 0.9822, 0.4996, 0.7282], ["O", 0.8342, 0.6789, 0.9578], ["Sc", 0.4721, 0.6101, 0.7763], ["Zn", 0.0295, 0.7445, 0.8747], ["O", 0.836, 0.1609, 0.6446], ["O", 0.3512, 0.8443, 0.9146], ["O", 0.5033, 0.1748, 0.9134], ["Zn", 0.1839, 0.1534, 0.6677], ["O", 0.1597, 0.9828, 0.6913], ["O", 0.1717, 0.8483, 0.9586], ["Sc", 0.9935, 0.3254, 0.6712], ["Sc", 0.6627, 0.8272, 0.7242], ["O", 0.6563, 0.9741, 0.6905], ["O", 0.9958, 0.1659, 0.9014], ["Sc", 0.1566, 0.6617, 0.6684], ["Sc", 0.8462, 0.5079, 0.9342], ["Sc", 0.8238, 0.4975, 0.6702], ["O", 0.1508, 0.8048, 0.6431], ["O", 0.1574, 0.3246, 0.6455], ["Sc", 0.8021, 0.9899, 0.8892], ["O", 0.7411, 0.992, 0.7536], ["O", 0.507, 0.0108, 0.9605], ["Sc", 0.0044, 0.8657, 0.9339], ["O", 0.4748, 0.9982, 0.853], ["O", 0.8539, 0.3185, 0.7423], ["Sc", 0.0464, 0.951, 0.7284], ["O", 0.4754, 0.7697, 0.7472], ["O", 0.4889, 0.6779, 0.9139], ["O", 0.2925, 0.46, 0.8034], ["O", 0.3582, 0.1772, 0.9604], ["Sc", 0.9246, 0.5515, 0.8223], ["O", 0.0042, 0.0092, 0.9602], ["O", 0.5109, 0.9857, 0.6424], ["O", 0.6553, 0.3566, 0.8394], ["Sc", 0.6715, 0.6838, 0.9328], ["Sc", 0.5533, 0.6998, 0.8363], ["Sc", 0.1694, 0.671, 0.9335], ["Sc", 0.8421, 0.9999, 0.6725], ["Sc", 0.3295, 0.4809, 0.6678], ["O", 0.3768, 0.6942, 0.8553], ["Sc", 0.1982, 0.2016, 0.8903], ["O", 0.514, 0.1677, 0.6914], ["O", 0.243, 0.9752, 0.7444], ["Zn", 0.5122, 0.4582, 0.724], ["Sc", 0.1549, 0.7789, 0.7679], ["Zn", 0.7979, 0.6526, 0.7622], ["Zn", 0.9918, 0.1701, 0.9449], ["Sc", 0.6082, 0.3822, 0.7946], ["O", 0.8044, 0.3182, 0.6883], ["O", 0.6511, 0.4882, 0.6912], ["O", 0.6617, 0.3255, 0.6428], ["O", 0.328, 0.655, 0.6439], ["Sc", 0.6595, 0.1513, 0.6647], ["O", 0.0081, 0.6841, 0.9131], ["O", 0.1163, 0.6746, 0.8064], ["O", 0.4916, 0.6627, 0.6928], ["Sc", 0.3393, 0.015, 0.9352], ["O", 0.5008, 0.5024, 0.9598], ["O", 0.6392, 0.6504, 0.7472], ["Sc", 0.5044, 0.8372, 0.9429]]}, "definitions": "The barrier for holes is the channel's valence edge less the insulator's, and that for electrons is the insulator's conduction edge less the channel's. By our own rule, the glass's valence edge passes over one filled level for every 20 anions, which in oxides usually puts it 0.2 to 0.7 eV under the highest, and with nitrogen can put it further. Its conduction edge passes over up to as many empty levels that are spread over fewer than ten atoms.", "run_times": ["r²SCAN and HSE06 on the channel's crystal (4 atoms): 11 s on 16 vCPUs (Intel Xeon).", "melt, quench and vibrations of the glass with PET-MAD, 6 runs (108 atoms): 1,320 to 2,812 s each on 4 vCPUs (AMD EPYC, Intel Xeon).", "r²SCAN relaxation of the glass in the DFT code, 6 runs (108 atoms): 147 to 387 s each on 16 vCPUs (AMD EPYC, Intel Xeon).", "levels of the glass in the DFT code, once with HSE06 and twice with dielectric-dependent PBE0, 6 runs (108 atoms): 472 to 803 s each on 16 vCPUs (Intel Xeon).", "melt and quench of the insulator on the channel with PET-MAD, 10 runs (297 atoms): 1,403 to 1,915 s each on 16 vCPUs (AMD EPYC).", "r²SCAN relaxation of the stack in the DFT code, 10 runs (387 atoms): 379 to 889 s each on 16 vCPUs (Intel Xeon)."]}